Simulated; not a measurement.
{"formula": "Fe2BP3O12", "space_group": "P6_3/m", "property": "relaxed structure and ground state", "method": {"name": "rev-vdW-DF2", "program": "VASP 6.6.1", "in_general": "The crystal is relaxed with density functional theory in VASP, a plane-wave PAW code, using rev-vdW-DF2, a nonlocal van der Waals functional, with spin. DFT starts from a learned potential's guess (PET-MAD or PET-OMat) where that lies near the starting structure, and from the starting structure too where the guess goes far. A few collinear magnetic orders are tried wherever a moment survives, and the relaxation keeps the starting symmetry unless such an order lowers it. All this is at 0 K, for perfectly ordered crystals, without zero-point energy, spin–orbit coupling or a Hubbard U. VASP gives the energies, forces and stresses, and our own optimiser moves the atoms and the cell, with the stress corrected for the finite cutoff.", "caveats": ["This functional's exchange is a GGA's, which makes a magnetic insulator's gap far too narrow, or closes it. In our test rev-vdW-DF2 gave NiCl₂ 1.0 eV, where HSE06 gave 4.2."]}, "notes": ["This functional's exchange is a GGA's, which makes a magnetic insulator's gap far too narrow, or closes it. In our test rev-vdW-DF2 gave NiCl₂ 1.0 eV, where HSE06 gave 4.2."], "structure": {"cell": {"a": 8.04, "c": 7.467}, "sites": [["Fe", "4f", "1/3", "2/3", 0.0465], ["B", "2a", 0, 0, 0.25], ["P", "6h", 0.3598, 0.045, 0.25], ["O", "6h", 0.0623, 0.1924, 0.25], ["O", "6h", 0.1227, 0.5243, 0.25], ["O", "12i", 0.1659, 0.7341, 0.5796]], "relaxed_in": "rev-vdW-DF2", "starting_structure": "a measured one from the Crystallography Open Database", "before_relaxation": {"space_group": "P6_3/m", "cell": {"a": 8.031, "c": 7.409}, "sites": [["Fe", "4f", "1/3", "2/3", 0.0481], ["B", "2a", 0, 0, 0.25], ["P", "6h", 0.3604, 0.045, 0.25], ["O", "6h", 0.0571, 0.1904, 0.25], ["O", "6h", 0.1263, 0.5214, 0.25], ["O", "12i", 0.1624, 0.7282, 0.5797]]}}, "values": {"volume_Å3_per_atom": 11.61, "density_g_per_cm3": 3.24, "formation_energy_eV_per_atom": -2.049, "band_gap_eV": 1.27, "least_direct_gap_eV": 1.3, "magnetic_order": "antiferromagnetic", "net_spin_moment_μB_per_formula_unit": 0.0, "largest_atomic_spin_moment_μB": 3.75}, "measured": ["Measured at an unlisted temperature: a = 8.031 Å and c = 7.409 Å (Zhang et al., Journal of Solid State Chemistry, 2010; COD 1563586). The relaxed volume is 1.0% larger. In the measured cell, the relaxed fractional coordinates put every atom within 0.05 Å of its measured place."], "notes_on_the_results": {"notes": ["Relaxed Fe₂BP₃O₁₂: space group P6_3/m, 36 atoms in the primitive cell, 11.61 Å³ per atom, 3.24 g/cm³", "Neighbours: Fe has 6 O (3 at 1.93 and 3 at 2.13 Å) [FeO₆ octahedron, uneven bonds, angles 75 to 98°]. B has 3 O at 1.37 Å. P has 4 O (2 at 1.53, 1 at 1.54 and 1 at 1.60 Å). O1 has 1 B at 1.37 Å and 1 P at 1.60 Å (B–O–P 134°). O2 has 1 P at 1.54 Å and 2 Fe at 2.13 Å. O3 has 1 P at 1.53 Å and 1 Fe at 1.93 Å (P–O–Fe 141°). The shortest Fe–Fe distance is 3.04 Å.", "Formation energy: −2.049 eV per atom, from ferromagnetic bcc Fe (space group Im-3m), α-rhombohedral B (space group R-3m), black P (space group Cmce; measured enthalpies usually start from red P or else from white P, which lies higher) and O₂ molecules.", "Magnetism: antiferromagnetic, with no net moment. Spins are opposed in all of the Fe–Fe pairs at 3.04 Å. The spins form alternating (111) layers, 1.8 Å apart. The moments within atomic spheres, whose radii are about 0.4 of each atom's shortest bond and so grow with it, are Fe ±3.75, O3 ±0.11 μB.", "This is the lowest state found from ten collinear starts. On the structure relaxed from parallel spins, rougher runs with fewer k-points give the states these energies in meV per Fe, by the share of Fe–Fe pairs that are opposed: this order (all at 3.03 Å and none at 4.70 Å), −45; all at 3.03 Å and 1/3 at 4.70 Å, −39; all at 3.03 Å and 2/3 at 4.70 Å, −32; none at 3.03 Å and all at 4.70 Å, −28; parallel, 0. With each relaxed and with the full k-points, this state lies 46 meV per Fe below parallel spins. The list leaves out further states, from −25 up.", "Band gap (rev-vdW-DF2): 1.27 eV, indirect, from L to Γ. The least direct gap is 1.30 eV, at A."]}, "run_times": {"this_calculation": ["The learned potential PET-OMat, first guess at the structure, which DFT may not use (36 atoms): 12 s on 4 vCPUs (AMD EPYC).", "VASP, rev-vdW-DF2 single point, 14 runs: from 67 s (36 atoms, 3×3×3 k-mesh, light settings) to 25 min (72 atoms, 24 k-points, spin-polarised, light settings) on 32 vCPUs, summing to 1.9 h.", "The learned potential PET-OMat, finite-difference Hessian to precondition DFT's relaxation, 2 runs (36 atoms): 11 s each on 4 vCPUs (Intel Xeon).", "VASP, rev-vdW-DF2 relaxation, 2 runs (36 atoms, 3×3×3 k-mesh, spin-polarised, 4 steps): 9.6 min each on 32 vCPUs (AMD EPYC).", "VASP, rev-vdW-DF2 single point with band energies (36 atoms, 4×4×4 k-mesh, bands at 89 k-points, spin-polarised): 42 min on 32 vCPUs (AMD EPYC).", "Together these used 92 vCPU-hours."]}}